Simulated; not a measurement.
{"material": "amorphous Si₉₁P₉ oxide", "family": "silicate glasses and oxynitrides", "design": {"base": "Si", "second": "P", "second_percent": 9, "third": null, "third_percent": 0, "fourth": null, "fourth_percent": 0, "nitrogen": 0}, "nominal_atomic_percent": {"O": 67.16, "P": 2.96, "Si": 29.89}, "method": "One cell of this glass, which learned potentials quenched from the melt and DFT then relaxed. One cell's values scatter about the glass's. Springs kept the hot anions from pairing. So fast a quench leaves more disorder than a real glass has, and the composition may really crystallise or unmix. VASP then calculated the cells in r²SCAN+rVV10 at one k-point, without spin. A cell counts as relaxed if no force is over 0.15 eV/Å. A learned potential proposes how the ions follow a strain or a field, and directions in which it slides are pinned. That can leave one cell's modulus a fifth too high. The moduli are Voigt's averages, an upper bound. Neighbours are counted within 1.32 times the cation's usual distance to its three nearest anions, and their means are over the cations. The mean bond length averages each kind of bond's median. The formation energy is from the elements' crystals and molecules, whose runs had their own cutoff and k-meshes, with no correction. The electrons' responses are plain r²SCAN's. The spectrum is of independent electrons on a finer mesh, with the empty bands raised by HSE06's shift. Tauc's line is fitted where α is 30,000 to 200,000 per cm, and no gap is given where it ends well below the cells' lowest transitions. The index is at 633 nm, from ε∞ in a finite field, with that spectrum's dispersion.", "check_against_measurements": {"summary": "Against measurements on dense films and bulk glasses of oxides and oxynitrides, this method's mean error, and its root-mean-square error in a change, were: density 1% low and 5% (45 cases); Young's modulus 18% low and 21% (29 cases); index 1% high and 3% (34 cases); dielectric constant κ 3% low and 37% (76 cases); Tauc gap 13% low and 23% (31 cases, and 1 with no value). Over amorphous materials of all sorts, they were 1% high and 2% for 50 bond lengths, and 1% high and 13% for 53 coordination numbers. No formation energy or thermal conductivity was compared.", "properties": {"density": {"bar": "met", "least_change_taken_as_resolved": "12%"}, "Young's modulus": {"bar": "missed, with an error in a change of 21% (23% among films), against a bar of 11% and 64% for predicting no change", "least_change_taken_as_resolved": "26%"}, "refractive index": {"bar": "missed, with an error in a change of 4.1% among films, against a bar of 3.5% and 19% for predicting no change", "least_change_taken_as_resolved": "7%"}, "dielectric constant κ": {"bar": "missed, with an error in a change of 37% (45% among films), against a bar of 15% and 90% for predicting no change", "least_change_taken_as_resolved": "57%"}, "Tauc gap": {"bar": "missed, with an error in a change of 23%, against a bar of 9% and 39% for predicting no change", "least_change_taken_as_resolved": "26%"}, "mean bond length": {"bar": "missed, with an error in a change of 2.7% among films, against a bar of 2% and 22% for predicting no change", "least_change_taken_as_resolved": "4%"}, "mean coordination number": {"bar": "missed, with an error in a change of 13% (15% among films), against a bar of 10% and 69% for predicting no change", "least_change_taken_as_resolved": "17%"}}}, "atoms_in_the_cell": {"O": 68, "P": 4, "Si": 29}, "density_g_per_cm3": 2.215, "youngs_modulus_gpa": 59.799, "mean_coordination": 3.97, "mean_bond_length_angstrom": 1.611, "formation_energy_ev_per_atom": -2.861, "static_dielectric_constant": 3.734, "refractive_index": 1.462, "tauc_gap_ev": 6.447, "bulk_modulus_gpa": 38.127, "shear_modulus_gpa": 24.14, "electronic_dielectric_constant": 2.115, "hse06_gap_between_levels_at_gamma_ev": 6.083, "failures": [], "structure_from_the_learned_potential": {"cubic_cell_side_angstrom": 11.522, "positions_angstrom": {"O": [[0.508, 8.661, 4.089], [4.478, 2.301, 0.96], [10.658, 2.711, 1.27], [9.033, 5.52, 10.661], [5.756, 0.521, 2.414], [4.347, 5.948, 8.917], [6.601, 9.075, 11.23], [1.964, 4.71, 9.716], [6.199, 8.585, 7.695], [3.13, 0.311, 1.909], [8.454, 7.899, 9.784], [5.474, 3.924, 7.69], [6.813, 2.249, 6.149], [8.349, 0.387, 1.658], [5.017, 11.478, 11.492], [6.81, 5.194, 0.408], [4.659, 9.111, 1.482], [8.346, 7.391, 0.811], [1.039, 10.352, 2.293], [4.439, 2.885, 5.438], [4.096, 9.086, 10.38], [4.564, 4.387, 10.911], [5.007, 6.977, 11.494], [1.735, 9.492, 11.296], [1.447, 2.609, 8.208], [7.001, 5.755, 8.982], [10.882, 1.109, 7.664], [7.214, 2.706, 2.313], [2.587, 4.474, 6.344], [11.252, 3.421, 4.383], [9.405, 6.211, 8.035], [0.945, 1.258, 3.205], [0.156, 5.25, 7.085], [9.734, 5.438, 5.493], [10.133, 0.806, 11.183], [4.965, 7.329, 3.308], [1.547, 9.298, 6.374], [6.346, 11.203, 6.32], [4.117, 5.216, 4.393], [5.853, 6.286, 6.704], [8.696, 2.059, 8.58], [10.888, 7.698, 6.366], [2.437, 7.232, 10.347], [3.179, 9.452, 3.746], [2.933, 2.4, 10.367], [7.546, 0.415, 10.706], [0.882, 0.913, 0.626], [2.166, 6.597, 7.889], [8.787, 4.949, 1.9], [8.65, 3.571, 4.163], [1.14, 1.691, 5.763], [2.225, 9.202, 8.826], [5.764, 11.126, 8.968], [9.775, 3.005, 6.496], [7.625, 0.7, 4.145], [4.68, 1.357, 7.456], [2.297, 3.311, 3.992], [7.137, 7.953, 5.29], [4.566, 5.204, 1.832], [9.025, 9.919, 11.522], [8.85, 0.672, 6.42], [2.388, 7.858, 2.217], [1.599, 6.763, 5.422], [1.694, 0.022, 7.739], [5.558, 2.05, 10.092], [0.275, 2.635, 10.512], [3.937, 10.349, 7.146], [6.623, 5.116, 3.423]], "P": [[9.48, 1.747, 7.394], [6.433, 7.726, 6.539], [2.545, 8.819, 10.299], [11.192, 1.842, 0.229]], "Si": [[5.191, 11.326, 7.473], [8.147, 8.59, 11.229], [3.35, 3.966, 5.006], [8.77, 0.008, 0.139], [0.738, 8.14, 5.591], [5.236, 5.45, 0.393], [7.257, 1.104, 2.623], [1.64, 3.109, 9.724], [1.522, 0.336, 2.011], [10.388, 6.194, 6.765], [2.373, 10.11, 7.488], [6.0, 0.489, 10.292], [8.312, 5.767, 0.59], [4.572, 0.724, 1.343], [7.373, 0.789, 5.721], [8.489, 6.329, 9.35], [3.894, 8.383, 2.709], [5.125, 5.709, 3.26], [0.99, 2.409, 4.314], [0.935, 1.37, 7.32], [9.887, 3.866, 5.114], [4.393, 2.785, 10.945], [2.764, 6.053, 9.272], [5.66, 5.447, 8.15], [7.804, 4.102, 2.905], [1.676, 9.099, 3.062], [5.359, 2.629, 6.731], [1.642, 5.723, 6.656], [5.115, 8.585, 0.027]]}}, "structure_relaxed_by_dft": {"cubic_cell_side_angstrom": 11.496, "positions_angstrom": {"O": [[0.492, 8.632, 4.064], [4.473, 2.305, 0.957], [10.654, 2.707, 1.277], [9.02, 5.491, 10.645], [5.749, 0.517, 2.411], [4.333, 5.956, 8.895], [6.594, 9.076, 11.204], [1.957, 4.708, 9.69], [6.182, 8.552, 7.685], [3.127, 0.304, 1.902], [8.432, 7.874, 9.765], [5.428, 3.905, 7.686], [6.8, 2.234, 6.163], [8.346, 0.385, 1.658], [5.007, 11.456, 11.459], [6.797, 5.188, 0.432], [4.653, 9.113, 1.483], [8.33, 7.379, 0.818], [1.023, 10.325, 2.271], [4.437, 2.873, 5.411], [4.072, 9.081, 10.361], [4.565, 4.389, 10.878], [5.005, 6.978, 11.46], [1.713, 9.479, 11.275], [1.454, 2.607, 8.181], [6.976, 5.731, 8.981], [10.864, 1.106, 7.651], [7.193, 2.7, 2.296], [2.579, 4.452, 6.333], [11.217, 3.411, 4.365], [9.359, 6.191, 8.009], [0.943, 1.249, 3.191], [0.149, 5.231, 7.085], [9.708, 5.418, 5.477], [10.121, 0.817, 11.157], [4.961, 7.333, 3.318], [1.545, 9.259, 6.348], [6.328, 11.16, 6.292], [4.106, 5.22, 4.395], [5.857, 6.262, 6.691], [8.691, 2.058, 8.581], [10.855, 7.675, 6.353], [2.421, 7.23, 10.327], [3.154, 9.444, 3.74], [2.931, 2.396, 10.338], [7.538, 0.419, 10.68], [0.892, 0.922, 0.61], [2.158, 6.597, 7.86], [8.781, 4.935, 1.912], [8.605, 3.543, 4.17], [1.139, 1.692, 5.74], [2.201, 9.188, 8.814], [5.763, 11.094, 8.941], [9.757, 2.984, 6.486], [7.623, 0.707, 4.14], [4.65, 1.333, 7.43], [2.29, 3.313, 3.968], [7.131, 7.931, 5.28], [4.541, 5.217, 1.83], [9.027, 9.9, 11.489], [8.832, 0.661, 6.43], [2.392, 7.838, 2.201], [1.58, 6.729, 5.394], [1.7, 0.018, 7.706], [5.554, 2.052, 10.058], [0.275, 2.639, 10.487], [3.931, 10.289, 7.126], [6.604, 5.107, 3.418]], "P": [[9.463, 1.739, 7.393], [6.429, 7.702, 6.527], [2.527, 8.81, 10.28], [11.175, 1.847, 0.225]], "Si": [[5.175, 11.278, 7.449], [8.137, 8.576, 11.206], [3.344, 3.957, 4.99], [8.762, 0.012, 0.135], [0.724, 8.111, 5.566], [5.224, 5.453, 0.394], [7.251, 1.1, 2.617], [1.639, 3.108, 9.697], [1.518, 0.331, 1.995], [10.354, 6.172, 6.752], [2.364, 10.072, 7.465], [5.995, 0.491, 10.26], [8.306, 5.752, 0.602], [4.566, 0.725, 1.339], [7.361, 0.778, 5.716], [8.465, 6.303, 9.338], [3.89, 8.38, 2.709], [5.111, 5.712, 3.26], [0.985, 2.408, 4.291], [0.939, 1.366, 7.296], [9.854, 3.844, 5.104], [4.39, 2.787, 10.914], [2.752, 6.054, 9.248], [5.642, 5.429, 8.137], [7.783, 4.09, 2.904], [1.66, 9.072, 3.04], [5.334, 2.612, 6.722], [1.633, 5.702, 6.641], [5.106, 8.587, 0.025]]}}, "run_times": ["melt and quench on the learned potential PET-MAD-S 1.6 (with VASP's single points, to correct its pressure), 6 runs (97 to 101 atoms): 4,588 to 13,615 s each on 4 vCPUs (AMD EPYC, Intel Xeon).", "r²SCAN+rVV10 relaxation in VASP, 6 runs (97 to 101 atoms): 236 to 469 s each on 16 vCPUs (AMD EPYC, Intel Xeon).", "r²SCAN response to a field in VASP, 4 runs (97 to 101 atoms): 1,219 to 1,829 s each on 16 vCPUs (AMD EPYC).", "r²SCAN+rVV10 force constants in VASP, 4 runs (97 to 101 atoms): 578 to 838 s each on 16 vCPUs (AMD EPYC).", "r²SCAN+rVV10 elastic constants in VASP, 6 runs (97 to 101 atoms): 649 to 1,323 s each on 16 vCPUs (AMD EPYC, Intel Xeon).", "HSE06 levels in VASP, 4 runs (97 to 101 atoms): 145 to 168 s each on 16 vCPUs (AMD EPYC).", "r²SCAN optical spectrum in VASP, 4 runs (97 to 101 atoms): 419 to 780 s each on 16 vCPUs (AMD EPYC, Intel Xeon).", "r²SCAN response to a field in VASP (again, by damped steps, as the Born charges had missed their sum rule), 2 runs (97 to 101 atoms): 2,145 to 2,350 s each on 16 vCPUs (AMD EPYC)."]}